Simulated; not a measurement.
{"formula": "HfO2", "space_group": "P2_1/c", "property": "relaxed structure and ground state", "method": {"name": "PBEsol", "program": "VASP 6.6.1", "in_general": "The crystal is relaxed with density functional theory in VASP, a plane-wave PAW code, using PBEsol, a GGA functional, with spin. DFT starts from a learned potential's guess (PET-MAD or PET-OMat) where that lies near the starting structure, and from the starting structure too where the guess goes far. A few collinear magnetic orders are tried wherever a moment survives, and the relaxation keeps the starting symmetry unless such an order lowers it. All this is at 0 K, for perfectly ordered crystals, without zero-point energy, spin–orbit coupling, a Hubbard U or long-range dispersion forces. VASP gives the energies, forces and stresses, and our own optimiser moves the atoms and the cell, with the stress corrected for the finite cutoff."}, "values": {"volume_Å3_per_atom": 11.42, "density_g_per_cm3": 10.21, "formation_energy_eV_per_atom": -3.589, "band_gap_eV": 3.94, "least_direct_gap_eV": 4.02, "magnetic_order": "none"}, "structure": {"cell": {"a": 5.097, "b": 5.177, "c": 5.267, "beta": 99.65}, "sites": [["Hf", "4e", 0.2227, 0.0429, 0.2921], ["O", "4e", 0.0528, 0.7418, 0.5194], ["O", "4e", 0.4286, 0.1623, 0.6593]], "relaxed_in": "PBEsol", "starting_structure": "a measured one from the Crystallography Open Database", "before_relaxation": {"space_group": "P2_1/c", "cell": {"a": 5.118, "b": 5.186, "c": 5.284, "beta": 99.35}, "sites": [["Hf", "4e", 0.2245, 0.0397, 0.292], ["O", "4e", 0.0513, 0.7419, 0.5199], ["O", "4e", 0.4258, 0.1684, 0.6533]]}}, "measured": ["Measured at an unlisted temperature: a = 5.118 Å, b = 5.186 Å, c = 5.284 Å and β = 99.35° (Journal of Solid State Chemistry 179, 512, 2006; COD 1528988). The relaxed volume is 1.0% smaller. In the measured cell, the relaxed fractional coordinates put every atom within 0.05 Å of its measured place."], "notes_on_the_results": {"notes": ["Relaxed HfO₂: space group P2_1/c, 12 atoms in the primitive cell, 11.42 Å³ per atom, 10.21 g/cm³", "Neighbours: Hf has 7 O at 2.04 to 2.23 Å. O1 has 4 Hf (1 at 2.14, 1 at 2.16 and 2 at 2.23 Å). O2 has 3 Hf (1 at 2.04, 1 at 2.05 and 1 at 2.13 Å). The shortest Hf–Hf distance is 3.30 Å.", "Formation energy: −3.589 eV per atom, from hcp Hf (space group P6_3/mmc) and O₂ molecules.", "Magnetism: no moments survive from a start with parallel spins.", "Band gap (PBEsol): 3.94 eV, indirect, from Γ to the zone-boundary point k = (0.5, 0, 0). The least direct gap is 4.02 eV, at a point near k = (0.47, 0, 0.09). Here k is in the reciprocal axes of the conventional cell."]}, "run_times": {"this_calculation": ["VASP, PBEsol single point, 2 runs (12 atoms): 37 s (36 k-points, spin-polarised, light settings) and 49 s (144 k-points) on 16 vCPUs.", "The learned potential PET-OMat, finite-difference Hessian to precondition DFT's relaxation (12 atoms): 10 s on 4 vCPUs (AMD EPYC).", "VASP, PBEsol relaxation (12 atoms, 36 k-points, 4 steps): 83 s on 16 vCPUs (Intel Xeon).", "VASP, PBEsol single point with band energies (12 atoms, 72 k-points, bands at 196 k-points): 1.9 min on 16 vCPUs (AMD EPYC).", "Together these used 77 vCPU-minutes."]}}